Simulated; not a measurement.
{"fragment": "RuF5", "formula": "RuF5", "covered_by": "C2H5*, 5 in the cell, or 4.9 a nm²", "face": "Ru(0001)", "about": "Part of a network of reactions for the thermal atomic layer deposition of Ru on itself. The slab was cut from the crystal at rev-vdW-DF2's lattice (a = 2.711, c = 4.276 Å), and is 6.4 Å thick, with its lowest 50% of atoms held. In rev-vdW-DF2's tests of this slab with Cl, CO and an adatom, a finer k-mesh than the energies' moved an energy of adsorption by up to 0.01 eV (0.5%), a wider cell (where the site was the same) by 0.01 eV (0.6%), and more held layers by 0.07 eV (3.3%), where the percentages are of those energies' mean size.", "method": "Plane-wave PAW DFT in our DFT code. rev-vdW-DF2 made the structures and vibrations, from starts that learned potentials proposed, and r²SCAN+rVV10, optB88-vdW and RPBE are single points on those structures. optB88-vdW is close kin to rev-vdW-DF2, so their agreement shows little. RPBE has no dispersion, so it binds large fragments too weakly, to the slab and to each other. A star marks what is adsorbed. Energies are electronic, with no zero-point energy unless they say so. PET-MAD ran with D3 dispersion. The slab is Ru64, with its lowest 32 atoms held, in a cell of 1.02 nm² by 25 Å, with a dipole correction. Its k-mesh is 2×2 shifted for structures and 3×3 shifted for energies, which are extrapolated from a Gaussian smearing of 0.2 eV. Each energy had a search for lower electronic states. rev-vdW-DF2's also tested for a magnet, and the other methods have spin only where it found one. In a bond or a structure the slab's atoms are marked (s) and the layer's (l), and z is from the slab's highest atom under the layer alone. Atoms count as bonded within 1.22 times the sum of their covalent radii plus 0.1 Å, and hollows of different stacking aren't told apart. Wavenumbers are with the slab held still, so by the reduced mass the stretch of a bond to one of its atoms is too low, by up to about half where that atom is much the lighter. The layer is held still too, so the stretch of a heavy atom's bond to one of its light atoms can be several times too low. The layer's copies are spectators, and whatever the equation names is added to them. Every structure has that same count, which stay whole on the slab but are arranged anew, and its energy is taken against the layer alone, as its own search arranged it, which needn't be the lowest way. What is added can squeeze the spectators into the rest of a small cell, which can cost more than on a wide face at this coverage. Only a metal atom that is added, bare or in a complex, may bond to spectators, and not if one of its ligands is their like. Any other bond to one counts as another species, and so as another step. Whether such a layer would form, or last at a process's temperature, isn't tested here.", "the_layer_alone_in_rev-vdW-DF2": {"copies_by_their_bonds": {"C to 3 Ru; H to 1 Ru": 2, "C to 2 Ru": 1, "C to 3 Ru; H to 1 Ru (×2)": 1, "C to 1 Ru": 1}}, "known_errors": ["Against 9 binding energies of H, O and small molecules on Ru, Rh and Ir, derived from measurements, the mean absolute error was 0.33 eV (29% of the mean size) in rev-vdW-DF2, 0.49 (43%) in r²SCAN+rVV10, 0.33 (29%) in optB88-vdW and 0.29 (25%) in RPBE. In rev-vdW-DF2, all of them were too strong. RPBE's error is mostly that of NH₃ and two alkanes, which it binds too weakly or not at all. In rev-vdW-DF2, 7 differences between them of over 0.2 eV (0.61 on average) were 25% off, and 100% had the right sign. So rev-vdW-DF2 missed our pass mark (0.2 eV and 25%, with differences under 50% off and 85% right in sign). Trends between faces are barely tested. No measured case had a halogen, a precursor or a large ligand, or was on Mo or a compound.", "In all 26 whole reactions that were checked against tabulated enthalpies (of metal halides, carbonyls and RuO₄), all four methods put the way from the gaseous precursor to the film too far uphill, by a mean 1.6 to 1.9 eV a molecule (47% to 57% of the mean size). Their spread doesn't show this error, and how it's shared among the steps is unknown.", "That check is of clean faces. Among spectators only two values were checked, water's binding among O on Ru and CO's barrier to burning among O on Rh (with 0.44 of a layer, against the measured 0.5), and the mean absolute error was 0.18 eV (20% of the mean size) in rev-vdW-DF2, 0.33 (37%) in r²SCAN+rVV10, 0.18 (21%) in optB88-vdW and 0.27 (30%) in RPBE. These are too few for a pass.", "A lower arrangement may exist. A fragment that is no step's reactant has seldom had such a start.", "Of 161 random states and tops on covered faces, a search twice as long from another seed found one lower by over 0.1 eV for 29 (18%), by 1.12 eV at most, and only a higher one for 25. It found one for 1 of the 2 that had none.", "In 14 random cases with no spin in the narrower cells, VASP's r²SCAN+rVV10 gave the saddles' heights over their two ends within 0.008 eV of this program's on average (1.0% of their mean size), and 0.04 eV at worst."], "search": "The learned potential PET-MAD relaxed 56 starts, and then 32 changes to the lowest. The starts brought the free molecule down onto the layer or into a hole in it, or took its poses from the clean face, so a lower form may lie behind a barrier. Some were set aside, as it broke up (2 starts). Another learned potential relaxed the lowest again. DFT relaxed 3 of the proposed structures.", "reaction": "RuF5(g) → RuF5*", "its_energy_eV": {"covered": {"rev-vdW-DF2": -4.4, "r²SCAN+rVV10": -4.88, "optB88-vdW": -4.62, "RPBE": -2.09, "range": "2.79 eV, 70% of their mean size (0.48 eV without RPBE)", "signs": "agree"}, "clean": {"rev-vdW-DF2": -4.43, "r²SCAN+rVV10": -4.91, "optB88-vdW": -4.51, "RPBE": -2.82}}, "rise_from_the_clean_face_eV": {"rev-vdW-DF2": 0.03, "r²SCAN+rVV10": 0.04, "optB88-vdW": -0.11, "RPBE": 0.73, "range": "0.84 eV, 369% of their mean size (0.15 eV without RPBE)", "signs": "differ"}, "in_rev-vdW-DF2": {"bonded": "Ru to 3 Ru; F to 1 Ru (×4)", "bonded_on_the_clean_face": "Ru to 3 Ru; F to 1 Ru (×4)", "bonds_to_the_slab_Å": {"Ru1–Ru(s)": [2.54, 2.55, 2.87], "F3–Ru(s)": [2.17], "F4–Ru(s)": [2.14], "F5–Ru(s)": [2.11], "F6–Ru(s)": [2.13]}, "own_bonds_Å": {"Ru1–F2": 1.92, "Ru1–F3": 2.0, "Ru1–F4": 2.0, "Ru1–F5": 2.08, "Ru1–F6": 2.03}, "bader_charge_e": -1.71, "bader_charges_e": {"Ru1": 1.37, "F2": -0.58, "F3": -0.62, "F4": -0.62, "F5": -0.63, "F6": -0.62}, "work_function_eV": {"the_layer_alone": 3.69, "with_it": 5.01}, "wavenumbers_cm-1": "74 95 141 146 170 185 187 216 250 272 306 307 357 381 444 472 500 557", "to_the_nearest_spectators_Å": ["F4–H(l) 2.22", "F4–H(l) 2.23", "F3–H(l) 2.35"], "structure_Å": "Ru1 0.00 0.00 2.03; F2 -0.03 -0.18 3.94; F3 2.00 0.00 2.09; F4 -2.00 -0.12 2.04; F5 -0.16 -2.07 2.01; F6 0.11 2.02 2.14; Ru(s) -1.47 -0.35 -0.03; Ru(s) 1.50 -0.37 0.01; Ru(s) 0.04 2.04 0.02; Ru(s) 0.00 -2.63 -0.02; H(l) -3.86 -0.01 3.24; H(l) -2.81 -1.97 2.98; H(l) 3.02 2.12 2.03"}, "run_times": ["a search for a fragment's layers with the learned potential PET-MAD (141 atoms): 2,943 s on 16 vCPUs (AMD EPYC).", "anneals by molecular dynamics, and relaxations with a learned potential, and not DFT (99 atoms): 108 s on one shared H100.", "relaxations with a learned potential, and not DFT, 2 runs (99 to 105 atoms): 2 s each on one shared H100.", "rev-vdW-DF2 relaxation of a slab in our DFT code, 8 runs (99 to 105 atoms): 84 to 248 s each on 16 vCPUs (AMD EPYC, Intel Xeon).", "rev-vdW-DF2 single point on a slab in our DFT code, with a search for lower electronic states, 5 runs (99 to 105 atoms): 36 to 1,132 s each on 16 vCPUs (AMD EPYC, Intel Xeon).", "a search for a fragment's poses with the learned potential PET-MAD (70 atoms): 633 s on 16 vCPUs (AMD EPYC).", "a search for a fragment's poses among spectators with the learned potential PET-MAD (105 atoms): 1,470 s on 16 vCPUs (Intel Xeon).", "r²SCAN+rVV10 single point on a slab in our DFT code, with a search for lower electronic states, 3 runs (99 to 105 atoms): 129 to 696 s each on 16 vCPUs (AMD EPYC, Intel Xeon).", "optB88-vdW single point on a slab in our DFT code, with a search for lower electronic states, 3 runs (99 to 105 atoms): 46 to 137 s each on 16 vCPUs (AMD EPYC, Intel Xeon).", "RPBE single point on a slab in our DFT code, with a search for lower electronic states, 3 runs (99 to 105 atoms): 39 to 52 s each on 16 vCPUs (AMD EPYC).", "rev-vdW-DF2 force constants of an adsorbate by finite differences in our DFT code (105 atoms): 723 s on 16 vCPUs (Intel Xeon).", "rev-vdW-DF2 relaxation with a molecule's height held in our DFT code, with the learned potential PET-MAD choosing the steps, 2 runs (105 atoms): 516 to 632 s each on 16 vCPUs (AMD EPYC, Intel Xeon).", "rev-vdW-DF2 single point on a slab in our DFT code, with a search for lower electronic states (105 atoms): 182 s on 32 vCPUs (AMD EPYC).", "r²SCAN+rVV10 single point on a slab in our DFT code, with a search for lower electronic states (105 atoms): 875 s on 32 vCPUs (AMD EPYC).", "optB88-vdW single point on a slab in our DFT code, with a search for lower electronic states (105 atoms): 466 s on 32 vCPUs (Intel Xeon).", "RPBE single point on a slab in our DFT code, with a search for lower electronic states (105 atoms): 185 s on 32 vCPUs (AMD EPYC)."]}